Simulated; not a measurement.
{"what": "The least recoil energy that knocks S off a surface, as in sputtering and in the ion step of plasma atomic layer etching", "surface": "bare Cu(110), then modified (added S: 8 in the cell, or 11.2 per nm²)", "kick": "It's given to the S atom, along the outward normal.", "series": "Other records change the material, its ending, the modifier, its coverage, the kicked atoms or the angle.", "method": "Born–Oppenheimer molecular dynamics in plane-wave PAW DFT, with r²SCAN in VASP, a cutoff of 400 eV and no dipole correction. It has a shifted 2×2 mesh, Gaussian smearing of 0.2 eV, whose free energy it follows, and the PAW files Cu and S.", "search": "The kicked atoms are given one common velocity, and the rest start still, at 0 K. Velocity Verlet moves them on VASP's forces, with no thermostat and a time step that keeps each move under about 0.1 Å. As bonds stretch, the electrons are solved again from spin-polarised starts, and a lower state is taken. A trial near the threshold then goes back to about where that state became the lower. The energy that it still gains is added to the outward motion of the kicked atoms and their ligands. A trial ends once the leading atom has turned back, or has come clear, with whatever it carries, by 2.5 Å more than the covalent radii's sum and at least 4 Å, or by 0.8 Å less once it's over the whole slab and pulled by under 0.2 eV/Å. One that does neither in 1.6 ps or 700 steps, or that nears the slab's next image, counts as not leaving. One that is clear counts as leaving if it has energy to spare. That is its kinetic energy along the normal, less the binding that remains and the numerical drift of the total energy, of which a hot molecule, or one with atoms that weren't kicked, is charged only its rise's share. The binding comes from the slab and the fragment calculated apart, each neutral and as it stands. Kicks are tried until one that takes it off and one that doesn't lie within 6%. That assumes that a stronger kick never does less, which can fail where the atom runs into others or can take them with it. Where that seemed likely, a weaker kick was tried too.", "limits": "This is one site and one direction, and counts only the first flight. What leaves is taken to be neutral, and the electrons stay in their lowest state that was found. Their total spin is free to change, which a real flight may be too quick for, and would then cost more. There are no vibrations, which would spread the threshold, and no spin–orbit coupling, which would lower it for a heavy open-shell atom. It isn't the ion energy at which sputtering begins, since an ion passes on only part of its energy, and that has to be turned outwards.", "check_against_measurements": "Three thresholds in r²SCAN were checked against electron-beam damage. A threshold's largest part is the energy to free an atom, which was checked by 24 elements' cohesive energies, without zero-point or spin–orbit terms. In r²SCAN those are a mean of 0.36 eV (6%) off, and the differences between elements 0.51 eV (25%), of which 94% have the right sign. The three thresholds meet the marks that were set beforehand, but those differences miss theirs, of 20%, so a comparison between elemental solids is rough. Its bonds to other elements weren't checked.", "slab": "Cu₆₄S₈, over 72 Å². The slab was cut from the bulk crystal, with 8 atomic layers. The lowest 3 are held at the bulk's places. The modified layer is the lowest, in r²SCAN+rVV10 in our DFT code, of those that learned potentials proposed after 11,551 trial structures. A plasma leaves a layer that is less ordered, and often thicker. Its lattice is r²SCAN+rVV10's, from our DFT code. Its free atoms were relaxed in r²SCAN in VASP, to a largest force of 0.04 eV/Å.", "threshold_in_r²SCAN": {"eV": 6.21, "between_eV": [6.201, 6.542], "found": "where the spare energy vanishes, by interpolation", "the_S_leaves_just_above_it_as": "S", "ratio_to_the_frozen_removal_energy": 1.13}, "the_kicked_atoms": {"about": "In r²SCAN, before the kick. Bonds are judged by distance, up to 1.25 times the covalent radii's sum, but none is counted between a compound's cations, and only one for an H on a non-metal. Bader's charges scatter by about 0.1 e between like atoms.", "kicked_mass_Da": 32.1, "depth_of_the_S_under_the_highest_atom_Å": 0.0, "bonds_to_the_rest_Å": {"S–Cu": [2.18, 2.23, 2.26, 2.26]}, "Bader_charges_e": {"the_kicked_S": -0.64, "mean_of_the_atoms_that_hold_it": {"Cu": 0.45}}}, "frozen_removal_energy": {"about": "The energy to take the kicked atoms far away with every atom frozen, theirs and the slab's, as single points on the r²SCAN structure. The slab and the free atoms are each neutral, and each the lowest that a few starting spins led to. The other methods start from r²SCAN's electronic states, and only rVV10 has long-range dispersion. Nothing relaxes, so it's more than a desorption energy.", "eV": {"r²SCAN": 5.5, "r²SCAN+rVV10": 5.71, "PBEsol": 5.92, "RPBE": 4.61}, "the_methods": "agree that it costs energy", "spread_eV": 1.32, "spread_%_of_r²SCAN's": 23.9, "moments_in_r²SCAN_μB": {"free S": 2, "the slab that is left": 0.0}}, "trials_in_r²SCAN": [{"kick_eV": 6.201, "outcome": "S comes clear, but would fall back", "after_fs": 159, "steps_calculated": 53, "highest_rise_Å": 3.82, "kinetic_energy_along_the_normal_eV": 0.14, "binding_that_remains_eV": 0.14, "spare_eV": -0.01, "gained_by_changes_of_spin_state_eV": 0.03, "drift_of_the_total_energy_%_of_the_kick": 0.1}, {"kick_eV": 6.542, "outcome": "S leaves", "after_fs": 104, "steps_calculated": 42, "highest_rise_Å": 3.53, "kinetic_energy_along_the_normal_eV": 0.65, "binding_that_remains_eV": 0.14, "spare_eV": 0.5, "gained_by_changes_of_spin_state_eV": 0.03, "drift_of_the_total_energy_%_of_the_kick": 0.1}, {"kick_eV": 7.999, "outcome": "S leaves", "after_fs": 70, "steps_calculated": 40, "highest_rise_Å": 3.39, "kinetic_energy_along_the_normal_eV": 2.31, "binding_that_remains_eV": 0.14, "spare_eV": 2.16, "gained_by_changes_of_spin_state_eV": 0.04, "drift_of_the_total_energy_%_of_the_kick": 0.1}], "the_slowest_flight_that_left": {"about": "In r²SCAN, after the kick of 6.542 eV. The rise, the kinetic energy and the pull are along the normal, for the centre of mass of the kicked atoms with any ligands that hung on them, less any that have broken away. Their moment is that within the PAW spheres, which hold only part of it.", "columns": ["fs", "rise_Å", "kinetic_energy_eV", "the_cell's_potential_energy_eV", "pull_back_eV_per_Å", "moment_μB"], "rows": [[8.63, 0.53, 5.74, 0.8, 2.55, 0.0], [18.4, 1.06, 4.14, 2.35, 3.24, 0.0], [28.12, 1.5, 2.85, 3.55, 2.47, 0.52], [42.51, 2.03, 1.79, 4.5, 1.63, 0.74], [60.71, 2.56, 1.12, 5.09, 0.91, 0.92], [79.16, 3.0, 0.82, 5.4, 0.47, 1.01], [104.25, 3.53, 0.65, 5.6, 0.2, 1.06]], "hardest_pull_eV_per_Å": 3.24, "at_a_rise_of_Å": 1.06, "as_S_comes_clear": {"angle_from_the_normal_deg": 7, "kinetic_energy_of_its_sideways_motion_eV": 0.01, "kinetic_energy_of_the_slab_eV": 0.29, "largest_move_of_an_atom_of_the_slab_Å": 0.53}}, "least_energy_of_a_particle_that_could_give_the_kick": {"about": "By the kinematics of one elastic head-on collision, from the r²SCAN threshold. They hold only for one direct hit from behind the atom, as by an electron that has crossed a thin foil, and aren't thresholds for a plasma's ions.", "an_ion_eV": {"He": 15.7, "Ne": 6.54, "Ar": 6.28, "Kr": 7.75, "Xe": 9.84}, "an_electron_keV": 83.8}, "tests_of_the_method": {"The frozen removal energy in r²SCAN on a Γ-centred 3×5 mesh": {"eV": 5.52, "difference_eV": 0.02, "difference_%": 0.4}}, "structure": {"about": "In Å, with atoms counted from 0.", "cell": [[10.07, 0.0, 0.0], [0.0, 7.121, 0.0], [0.0, 0.0, 24.9]], "symbols": ["Cu", "Cu", "Cu", "Cu", "Cu", "Cu", "Cu", "Cu", "Cu", "Cu", "Cu", "Cu", "Cu", "Cu", "Cu", "Cu", "Cu", "Cu", "Cu", "Cu", "Cu", "Cu", "Cu", "Cu", "Cu", "Cu", "Cu", "Cu", "Cu", "Cu", "Cu", "Cu", "Cu", "Cu", "Cu", "Cu", "Cu", "Cu", "Cu", "Cu", "Cu", "Cu", "Cu", "Cu", "S", "S", "S", "Cu", "Cu", "Cu", "Cu", "Cu", "Cu", "Cu", "Cu", "Cu", "Cu", "Cu", "Cu", "Cu", "Cu", "Cu", "Cu", "Cu", "Cu", "Cu", "Cu", "S", "S", "S", "S", "S"], "positions": [[1.259, 1.78, 2.0], [1.259, 5.34, 2.0], [3.776, 1.78, 2.0], [3.776, 5.34, 2.0], [6.294, 1.78, 2.0], [6.294, 5.34, 2.0], [8.811, 1.78, 2.0], [8.811, 5.34, 2.0], [2.518, 3.56, 3.259], [2.518, 0.0, 3.259], [5.035, 3.56, 3.259], [5.035, 0.0, 3.259], [7.552, 3.56, 3.259], [7.552, 0.0, 3.259], [0.0, 3.56, 3.259], [0.0, 0.0, 3.259], [3.776, 5.34, 4.518], [3.776, 1.78, 4.518], [6.294, 5.34, 4.518], [6.294, 1.78, 4.518], [8.811, 5.34, 4.518], [8.811, 1.78, 4.518], [1.259, 5.34, 4.518], [1.259, 1.78, 4.518], [5.024, 0.0, 5.775], [7.566, 0.0, 5.794], [0.002, 0.0, 5.817], [2.5, 0.0, 5.801], [6.291, 1.78, 7.033], [8.85, 1.78, 7.113], [1.249, 1.78, 7.117], [3.741, 1.78, 7.03], [7.61, 3.56, 8.312], [0.017, 3.56, 8.424], [2.514, 3.56, 8.349], [4.993, 3.56, 8.276], [8.777, 5.34, 9.76], [1.263, 5.34, 9.714], [3.825, 5.34, 9.59], [5.272, 3.56, 10.753], [0.003, 0.0, 11.07], [2.71, 7.121, 10.889], [7.464, 0.0, 12.278], [4.153, 5.34, 12.359], [6.371, 5.34, 9.448], [1.945, 5.341, 12.053], [5.402, 0.0, 12.978], [5.024, 3.56, 5.775], [7.566, 3.56, 5.794], [0.002, 3.56, 5.817], [2.5, 3.56, 5.801], [6.291, 5.34, 7.033], [8.85, 5.34, 7.112], [1.249, 5.34, 7.117], [3.742, 5.34, 7.03], [7.61, 7.12, 8.312], [0.017, 7.12, 8.424], [2.514, 7.121, 8.349], [4.993, 7.121, 8.277], [8.776, 8.901, 9.76], [1.263, 8.901, 9.713], [3.826, 8.901, 9.59], [5.271, 7.12, 10.752], [0.003, 3.56, 11.07], [2.709, 10.68, 10.889], [7.465, 3.561, 12.281], [4.153, 8.9, 12.357], [6.371, 8.901, 9.446], [8.796, 8.901, 12.056], [5.402, 3.559, 12.978], [1.943, 8.901, 12.054], [8.798, 5.34, 12.057]], "held_atoms": [0, 1, 2, 3, 4, 5, 6, 7, 8, 9, 10, 11, 12, 13, 14, 15, 16, 17, 18, 19, 20, 21, 22, 23], "kicked_atoms": [46], "direction_of_the_kick": [0, 0, 1], "moves_of_over_0.2_Å_by_the_end_of_the_trial_at_6.542_eV": {"Cu 42": [-0.39, 0.0, 0.36], "Cu 43": [0.14, 0.16, 0.1], "S 46": [0.15, 0.0, 3.53], "Cu 62": [0.0, 0.0, 0.26], "Cu 66": [0.14, -0.16, 0.1], "S 68": [-0.16, -0.16, 0.01], "S 71": [-0.16, 0.16, 0.01]}}, "run_times": ["r²SCAN relaxation in VASP (72 atoms): 1,361 s on 32 vCPUs (AMD EPYC).", "single point in VASP (r²SCAN), 7 runs (71 to 72 atoms): 458 to 1,764 s each on 32 vCPUs (AMD EPYC, Intel Xeon).", "single points of a free atom or molecule in VASP, in several spin states (r²SCAN) (1 atoms): 117 s on 16 vCPUs (AMD EPYC).", "a leg of a r²SCAN trajectory in VASP, 7 runs (72 atoms): 3,349 to 7,203 s each on 32 vCPUs (AMD EPYC).", "single points in VASP (r²SCAN, r²SCAN+rVV10, PBEsol, RPBE), 2 runs (71 to 72 atoms): 409 to 883 s each on 32 vCPUs (AMD EPYC).", "single points of a free atom or molecule in VASP, in several spin states (r²SCAN, r²SCAN+rVV10, PBEsol, RPBE) (1 atoms): 101 s on 16 vCPUs (AMD EPYC).", "r²SCAN single point in VASP, with Bader's charges by critic2 (72 atoms): 338 s on 32 vCPUs (Intel Xeon)."]}